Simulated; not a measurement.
{"material": "amorphous Zr₃₆La₂₆Si₂₆Hf₁₂ oxide", "nominal_atomic_percent": {"Hf": 4.18, "La": 9.06, "O": 65.16, "Si": 9.06, "Zr": 12.54}, "how_its_cells_were_made": "The learned potential PET-MAD-S 1.6 cooled 6 melts of about 100 atoms (starting temperature 4100 to 4500 K) at 91 to 98 K/ps, with its pressure corrected to DFT's, to 45% of their starting temperature, and then to 300 K in a few ps. VASP, in r²SCAN+rVV10 without spin, then relaxed each glass's atoms and volume at 0 K. Springs kept the hot anions from pairing. So fast a quench leaves more disorder than a real glass has, and the composition may really crystallise or unmix.", "cell": "Number 1 of 6. One cell's values scatter about the glass's.", "atoms_in_the_cell": {"Hf": 4, "La": 10, "O": 67, "Si": 9, "Zr": 13}, "structure": {"method": "A learned potential's quench, last relaxed in r²SCAN+rVV10 by our DFT code.", "cubic_cell_side_angstrom": 11.146, "positions_angstrom": {"Hf": [[7.02, 3.41, 2.07], [8.8, 2.28, 9.87], [6.03, 1.64, 4.6], [4.25, 3.06, 7.36]], "La": [[3.47, 8.36, 3.41], [0.25, 10.56, 1.45], [1.37, 8.14, 8.05], [3.71, 1.18, 2.08], [5.81, 7.47, 0.92], [6.98, 7.81, 8.58], [8.98, 5.38, 10.63], [7.83, 6.8, 4.01], [5.02, 4.6, 10.43], [10.98, 1.49, 6.9]], "O": [[0.62, 6.68, 6.05], [0.38, 5.65, 8.54], [2.14, 7.9, 10.4], [5.25, 4.87, 7.94], [2.75, 5.11, 10.25], [2.71, 3.5, 2.36], [7.48, 3.62, 9.17], [1.42, 1.6, 1.34], [7.94, 9.73, 3.69], [8.57, 5.9, 8.31], [1.32, 8.94, 4.91], [4.88, 6.37, 4.27], [5.28, 3.08, 3.29], [1.54, 7.66, 2.27], [5.19, 8.49, 10.06], [8.34, 3.32, 0.53], [7.36, 0.47, 5.51], [10.24, 3.58, 9.53], [8.03, 9.87, 9.25], [3.96, 1.34, 4.65], [10.15, 8.06, 7.65], [7.82, 8.96, 6.69], [3.47, 1.23, 7.2], [9.6, 7.76, 5.23], [5.48, 2.5, 0.63], [6.84, 6.12, 6.27], [2.96, 6.58, 7.01], [8.84, 1.41, 8.01], [4.48, 0.31, 10.87], [3.31, 9.57, 8.33], [0.17, 4.03, 6.0], [8.89, 4.46, 6.12], [5.91, 8.39, 3.14], [10.95, 10.9, 3.79], [9.69, 9.0, 0.26], [6.89, 9.79, 1.21], [6.1, 2.83, 6.33], [5.13, 8.14, 6.98], [2.28, 10.58, 3.14], [3.62, 6.2, 1.59], [10.78, 6.66, 0.57], [10.2, 5.77, 3.82], [0.9, 4.2, 0.52], [8.32, 7.01, 1.47], [2.17, 5.83, 4.11], [4.95, 2.42, 9.25], [10.29, 8.35, 2.69], [2.39, 3.78, 7.76], [10.23, 0.57, 10.43], [9.71, 10.45, 6.2], [0.05, 3.28, 2.88], [7.09, 1.0, 10.36], [5.6, 11.08, 3.22], [1.1, 1.89, 9.27], [1.65, 0.37, 5.54], [0.42, 10.73, 8.25], [6.75, 6.17, 10.35], [9.2, 0.19, 1.78], [3.88, 9.16, 1.27], [7.57, 1.8, 3.26], [9.76, 1.9, 4.99], [3.9, 10.12, 5.83], [5.85, 5.05, 1.75], [1.6, 10.67, 10.61], [8.06, 4.43, 3.44], [5.76, 10.58, 7.73], [3.86, 4.31, 5.63]], "Si": [[3.27, 0.49, 5.82], [9.43, 8.85, 6.41], [5.52, 1.48, 10.48], [6.58, 9.84, 2.84], [9.77, 7.74, 1.31], [1.19, 3.16, 1.76], [0.6, 0.37, 9.64], [1.21, 10.45, 4.37], [4.54, 9.61, 7.28]], "Zr": [[7.29, 4.36, 7.32], [8.96, 0.33, 3.91], [1.2, 3.97, 9.48], [0.38, 7.2, 3.99], [1.81, 6.47, 0.59], [7.74, 10.93, 7.4], [8.35, 10.5, 0.02], [1.93, 5.07, 6.04], [4.81, 6.2, 6.28], [10.17, 5.85, 7.04], [3.57, 9.56, 10.51], [9.88, 3.82, 4.29], [4.09, 4.85, 3.14]]}}, "density": {"method": "The volume that VASP's r²SCAN+rVV10 gave after the learned potential's quench.", "known_error": "It was 4% from the measured density (root mean square) in 45 oxide glasses and dense films.", "g_per_cm3": 5.53}, "thermal_conductivity": {"method": "Calculated by the harmonic theory of Allen and Feldman, in r²SCAN+rVV10 without spin, by our plane-wave PAW DFT code. That relaxed the cell's atoms again at its volume, to 0.003 eV/Å, and found its force constants by perturbation theory, at 500 eV and Γ. They were interpolated to 4×4×4 wavevectors, with the long-ranged forces of the Born charges. A mode's diffusivity sums its couplings to the others by the heat flux, and we gave that sum's delta function a Gaussian's standard deviation of 1.1 meV, which is four spacings of the lower half of the modes. The modes have Bose–Einstein statistics, and the structure is frozen at every temperature. Anharmonicity, the long free paths of sound waves, any electrons' heat and a film's interfaces are left out.", "known_error": "It usually reads low, and it failed its check on films. For about 55 bulk oxide glasses at room temperature, it gave a median 0.8 of the measured value, and 0.65 to 1.1 for eight in ten. About a quarter of those were measured as diffusivities, which we multiplied by our own heat capacities. For 19 oxide and nitride films the median was 0.8 too, but that range was 0.5 to 1.6, and it predicted the changes between one laboratory's films no better than assuming none. In–Zn and In–Ga–Zn oxides read 0.45 to 0.75, and no oxide of Hf or Zr could be checked. Other temperatures are nearly unchecked, and the cold values can be much lower still, as Si₃N₄'s was at 100 K.", "at_300_k_w_per_m_k": 0.81, "along_x_y_and_z_at_300_k_w_per_m_k": [0.861, 0.774, 0.796], "by_temperature_w_per_m_k": {"100 K": 0.412, "150 K": 0.571, "200 K": 0.681, "250 K": 0.757, "300 K": 0.81, "400 K": 0.876, "500 K": 0.913, "600 K": 0.936}}, "dielectric_response": {"method": "Perturbation theory in r²SCAN+rVV10 by our DFT code, on a shifted 2×2×2 mesh, with the ions' part from the harmonic modes at Γ. One soft mode can dominate that part in a cell.", "known_error": "These weren't themselves checked against measurements. In 356 oxide cells both constants were a median 2% above those of a method in VASP, whose static constant erred by about 25% against measured oxides. That one was 1.6 to 1.8 times too high for five of nine films with much La or Zr, and only 0.4 to 0.6 of the four highest measured constants, those of Nb₂O₅, SrTa₂O₆, LaLuO₃ and a bismuth borate.", "electronic_dielectric_constant": 3.95, "static_dielectric_constant": 20.1, "mean_born_charges_e": {"Hf": 5.04, "La": 4.17, "O": -2.37, "Si": 3.48, "Zr": 5.05}}, "run_times": ["r²SCAN+rVV10 relaxation, perturbation theory with a field and Allen–Feldman sums in our DFT code (103 atoms): 600 s on 16 vCPUs (AMD EPYC)."]}